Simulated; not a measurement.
{"material": "Mo(110) on La₂SiO₅(100) (X1 oxyorthosilicate structure)", "family": "metal films on oxides and halides", "design": {"metal": "Mo(110)", "substrate": "La2SiO5(100)"}, "interface": "Mo(110) on La₂SiO₅(100) (X1 oxyorthosilicate structure)", "metal_structure": "bcc", "model": "A clean film on a clean face, at 0 K. It is strained to a common cell with at least six of its atoms to a layer, and never to a smaller one or a multiple of that, even where the two lattices match, so it usually meets the face at many different sites. The work of adhesion is the work to part them, or twice the metal's surface energy if that is less. The contact angle follows from it by the Young–Dupré equation.", "method": "r²SCAN+rVV10 with PAW at 450 eV, in the DFT code. The learned potential PET-MAD searched for the face's reconstruction and the film's placing, and DFT relaxed the lowest that it found, with the ceramic's lower half held and the film's outer layers rigid. There is no dipole correction. Each material's crystal and surface energy, and an insulator's band edges, were calculated once beforehand, and aren't among this design's timed runs.", "check_against_measurements": {"summary": "The work of adhesion was compared with published wetting, mostly read at second hand (Harding 1970, Ogino 1973, Li 1992, Gladkikh 2015, and others). Nearly all is of liquid drops, whose works were divided by 0.78, the median ratio of the liquids' measured tensions to the calculated surface energies. On 46 pairs, changes were 0.73 J/m² off, against 0.84 for predicting none, but changes of substrate alone were no better than predicting none, and Fe, Co and Ni on silica came out about 1 J/m² too low. So the least change is supported only for a change of metal. A single contact angle, fitted to all pairs, does better, at 0.60. Pairs that reacted in the laboratory were left out, though some are allowed here, such as Ti on MgO. The angle was not scored, and the height and the barrier are unchecked. Three pairs that were found later, on Y₂O₃ and BaTiO₃, were missed by 0.4 to 0.6 J/m², and leave those figures nearly as they are. Only 16 of the listed crystals were compared, so the rest are unchecked, as are films of Sb, Bi and compounds.", "properties": {"work of adhesion": {"bar": "missed, with an error in a change of 0.73 J/m² where at most 0.45 was allowed, and 73% of signs right where 80% were needed", "least_change_taken_as_resolved": "0.8 J/m²"}}, "failed": {"a work of adhesion's change between two substrates": "an error in a change of 0.68 J/m², against a bar of 0.45 and 0.60 for predicting no change"}}, "work_of_adhesion_J_per_m2": 1.37, "work_to_part_J_per_m2": 1.37, "work_to_part_before_sides_relax_J_per_m2": 2.06, "work_to_part_by_PET_MAD_J_per_m2": 0.86, "contact_angle_degrees": 126, "metal_surface_energy_J_per_m2": 3.37, "ceramic_surface_energy_mean_of_both_faces_J_per_m2": 1.08, "first_layer_above_highest_ceramic_atom_angstrom": 2.03, "first_layer_to_nearest_ceramic_atom": {"Mo–O": {"least_angstrom": 2.1, "mean_angstrom": 2.85}, "Mo–La": {"least_angstrom": 2.78, "mean_angstrom": 3.43}, "Mo–Si": {"least_angstrom": 3.3, "mean_angstrom": 3.78}}, "in_the_top_angstrom_of_a_cell_of_the_bare_face": "6 O, 2 La and 2 Si", "area_angstrom2": 104.9, "film_principal_strains": [0.0331, -0.0308], "angle_as_laid_between_film_shortest_in_plane_bond_and_face_shortest_repeat_degrees": 0.0, "k_mesh": [4, 2, 1], "electron_barrier_with_HSE06_edges_eV": 2.19, "ceramic_HSE06_gap_on_its_mesh_eV": 6.28, "barrier_range_over_the_middle_atoms_eV": 0.82, "barrier_definition": "The bulk's HSE06 conduction edge, lined up on the electrostatic potential at the slab's middle atoms, less the slab's r²SCAN+rVV10 Fermi level. The range is the span of those atoms' line-ups. That span is between single sites of a thin, relaxed slab, and isn't the mean's error. In 173 test designs the innermost atoms alone moved the mean by at most about 0.25 eV.", "bulk_HSE06_and_r2SCAN_edges_seconds_on_16_CPUs": 377, "crystals": ["La₂SiO₅ is indexed in P21/c, with a = 9.288 Å, b = 7.463 Å, c = 7.031 Å, β = 108.5°, as DFT relaxed it. It started from the Materials Project's entry mp-5152, which PET-MAD relaxed first."], "structure_relaxed_by_PET_MAD": {"cell_angstrom": [[-7.463, 0.0, 0.0], [0.0, -14.063, 0.0], [0.0, 0.0, 26.91]], "elements": ["O", "O", "O", "O", "La", "La", "La", "La", "O", "O", "O", "O", "Si", "Si", "Si", "Si", "O", "O", "O", "O", "O", "O", "O", "O", "O", "O", "O", "O", "La", "La", "La", "La", "La", "La", "La", "La", "O", "O", "O", "O", "O", "O", "O", "O", "O", "O", "O", "O", "Si", "Si", "Si", "Si", "O", "O", "O", "O", "La", "La", "La", "La", "O", "O", "O", "O", "Mo", "Mo", "Mo", "Mo", "Mo", "Mo", "Mo", "Mo", "Mo", "Mo", "Mo", "Mo", "Mo", "Mo", "Mo", "Mo", "Mo", "Mo", "Mo", "Mo", "Mo", "Mo", "Mo", "Mo", "Mo", "Mo", "Mo", "Mo", "Mo", "Mo", "Mo", "Mo", "Mo", "Mo", "Mo", "Mo", "Mo", "Mo", "Mo", "Mo", "Mo", "Mo", "Mo", "Mo", "Mo", "Mo", "Mo", "Mo", "Mo", "Mo", "Mo", "Mo", "Mo", "Mo", "Mo", "Mo", "Mo", "Mo", "Mo", "Mo"], "positions_angstrom": [[-2.059, -3.655, 5.5], [-2.059, -10.687, 5.5], [-1.668, -0.139, 5.501], [-1.668, -7.17, 5.501], [-4.406, -3.76, 5.561], [-4.406, -10.791, 5.561], [-6.784, -0.244, 5.561], [-6.784, -7.275, 5.561], [-4.18, -1.433, 5.518], [-4.18, -8.465, 5.518], [-7.01, -4.949, 5.517], [-7.01, -11.98, 5.517], [-0.591, -3.838, 6.141], [-0.591, -10.869, 6.141], [-3.137, -0.322, 6.142], [-3.137, -7.353, 6.142], [-4.153, -6.03, 6.192], [-4.153, -13.062, 6.192], [-7.038, -2.514, 6.192], [-7.038, -9.546, 6.192], [-0.87, -4.089, 7.774], [-0.87, -11.12, 7.774], [-2.858, -0.572, 7.774], [-2.858, -7.604, 7.774], [-6.56, -0.21, 7.823], [-6.56, -7.241, 7.823], [-4.633, -3.725, 7.822], [-4.633, -10.756, 7.822], [-4.654, -6.041, 8.697], [-4.654, -13.072, 8.697], [-6.54, -2.526, 8.697], [-6.54, -9.557, 8.697], [-0.939, -6.284, 8.943], [-0.963, -13.293, 8.937], [-2.759, -2.764, 8.907], [-2.801, -9.774, 9.026], [-2.8, -5.123, 9.737], [-2.845, -12.103, 9.824], [-0.923, -1.528, 9.72], [-0.907, -8.642, 9.838], [-4.754, -1.096, 10.073], [-4.758, -8.255, 10.183], [-6.39, -4.819, 9.931], [-6.484, -11.696, 10.124], [-0.427, -6.267, 11.436], [-0.58, -13.29, 11.386], [-3.311, -2.78, 11.302], [-3.188, -9.747, 11.552], [-4.33, -1.524, 11.611], [-4.252, -8.49, 11.743], [-6.893, -4.945, 11.501], [-6.933, -12.096, 11.668], [-0.53, -3.767, 11.741], [-0.407, -10.958, 12.415], [-3.273, -0.495, 12.364], [-3.28, -7.281, 12.305], [-0.84, -1.501, 12.084], [-0.816, -8.515, 12.196], [-2.805, -4.947, 12.063], [-2.979, -12.128, 12.171], [-5.703, -1.758, 12.452], [-5.538, -8.742, 12.744], [-5.581, -4.989, 12.462], [-5.577, -12.474, 12.497], [-8.103, -8.439, 14.986], [-5.605, -7.584, 14.7], [-10.544, -6.707, 14.739], [-8.109, -11.217, 14.654], [-5.606, -10.261, 14.685], [-10.563, -9.46, 14.899], [-8.142, -13.991, 14.899], [-5.688, -13.041, 14.605], [-10.604, -12.177, 14.977], [-8.065, -16.937, 14.888], [-5.679, -15.914, 14.569], [-10.617, -14.928, 14.634], [-8.112, -5.673, 14.849], [-5.586, -18.804, 14.546], [-10.655, -17.771, 14.898], [-9.372, -7.5, 16.988], [-6.845, -6.52, 16.929], [-4.399, -5.652, 16.881], [-9.359, -10.318, 16.991], [-6.849, -9.4, 16.945], [-4.398, -8.443, 16.925], [-9.344, -13.131, 16.971], [-6.851, -12.167, 16.885], [-4.422, -11.274, 16.956], [-9.351, -15.929, 16.934], [-6.844, -14.982, 16.911], [-4.404, -14.106, 16.886], [-9.381, -18.79, 16.928], [-6.849, -17.797, 16.912], [-4.392, -16.866, 16.884], [-8.116, -8.445, 19.188], [-5.628, -7.507, 19.188], [-10.603, -6.57, 19.188], [-8.116, -11.257, 19.188], [-5.628, -10.32, 19.188], [-10.603, -9.382, 19.188], [-8.116, -14.07, 19.188], [-5.628, -13.132, 19.188], [-10.603, -12.195, 19.188], [-8.116, -16.882, 19.188], [-5.628, -15.945, 19.188], [-10.603, -15.007, 19.188], [-8.116, -5.632, 19.188], [-5.628, -18.757, 19.188], [-10.603, -17.82, 19.188], [-9.359, -7.507, 21.41], [-6.872, -6.57, 21.41], [-4.384, -5.632, 21.41], [-9.359, -10.32, 21.41], [-6.872, -9.382, 21.41], [-4.384, -8.445, 21.41], [-9.359, -13.132, 21.41], [-6.872, -12.195, 21.41], [-4.384, -11.257, 21.41], [-9.359, -15.945, 21.41], [-6.872, -15.007, 21.41], [-4.384, -14.07, 21.41], [-9.359, -18.757, 21.41], [-6.872, -17.82, 21.41], [-4.384, -16.882, 21.41]]}, "structure_relaxed_by_DFT": {"cell_angstrom": [[-7.463, 0.0, 0.0], [0.0, -14.063, 0.0], [0.0, 0.0, 26.91]], "elements": ["O", "O", "O", "O", "La", "La", "La", "La", "O", "O", "O", "O", "Si", "Si", "Si", "Si", "O", "O", "O", "O", "O", "O", "O", "O", "O", "O", "O", "O", "La", "La", "La", "La", "La", "La", "La", "La", "O", "O", "O", "O", "O", "O", "O", "O", "O", "O", "O", "O", "Si", "Si", "Si", "Si", "O", "O", "O", "O", "La", "La", "La", "La", "O", "O", "O", "O", "Mo", "Mo", "Mo", "Mo", "Mo", "Mo", "Mo", "Mo", "Mo", "Mo", "Mo", "Mo", "Mo", "Mo", "Mo", "Mo", "Mo", "Mo", "Mo", "Mo", "Mo", "Mo", "Mo", "Mo", "Mo", "Mo", "Mo", "Mo", "Mo", "Mo", "Mo", "Mo", "Mo", "Mo", "Mo", "Mo", "Mo", "Mo", "Mo", "Mo", "Mo", "Mo", "Mo", "Mo", "Mo", "Mo", "Mo", "Mo", "Mo", "Mo", "Mo", "Mo", "Mo", "Mo", "Mo", "Mo", "Mo", "Mo", "Mo", "Mo"], "positions_angstrom": [[-2.059, -3.655, 5.5], [-2.059, -10.687, 5.5], [-1.668, -0.139, 5.501], [-1.668, -7.17, 5.501], [-4.406, -3.76, 5.561], [-4.406, -10.791, 5.561], [-6.784, -0.244, 5.561], [-6.784, -7.275, 5.561], [-4.18, -1.433, 5.518], [-4.18, -8.465, 5.518], [-7.01, -4.949, 5.517], [-7.01, -11.98, 5.517], [-0.591, -3.838, 6.141], [-0.591, -10.869, 6.141], [-3.137, -0.322, 6.142], [-3.137, -7.353, 6.142], [-4.153, -6.03, 6.192], [-4.153, -13.062, 6.192], [-7.038, -2.514, 6.192], [-7.038, -9.546, 6.192], [-0.87, -4.089, 7.774], [-0.87, -11.12, 7.774], [-2.858, -0.572, 7.774], [-2.858, -7.604, 7.774], [-6.56, -0.21, 7.823], [-6.56, -7.241, 7.823], [-4.633, -3.725, 7.822], [-4.633, -10.756, 7.822], [-4.654, -6.041, 8.697], [-4.654, -13.072, 8.697], [-6.54, -2.526, 8.697], [-6.54, -9.557, 8.697], [-0.945, -6.301, 8.934], [-0.967, -13.306, 8.915], [-2.746, -2.785, 8.891], [-2.805, -9.79, 9.02], [-2.798, -5.13, 9.718], [-2.855, -12.097, 9.811], [-0.919, -1.515, 9.688], [-0.908, -8.642, 9.825], [-4.789, -1.076, 10.056], [-4.765, -8.268, 10.153], [-6.378, -4.84, 9.897], [-6.461, -11.69, 10.101], [-0.435, -6.266, 11.431], [-0.583, -13.278, 11.35], [-3.366, -2.809, 11.235], [-3.19, -9.746, 11.559], [-4.335, -1.531, 11.574], [-4.253, -8.485, 11.716], [-6.908, -4.944, 11.456], [-6.919, -12.109, 11.635], [-0.529, -3.748, 11.649], [-0.358, -10.967, 12.419], [-3.266, -0.531, 12.337], [-3.294, -7.266, 12.269], [-0.808, -1.487, 12.08], [-0.832, -8.523, 12.183], [-2.786, -4.923, 12.065], [-2.999, -12.15, 12.156], [-5.681, -1.762, 12.458], [-5.533, -8.734, 12.729], [-5.636, -4.982, 12.468], [-5.583, -12.541, 12.469], [-8.125, -8.424, 14.959], [-5.601, -7.569, 14.705], [-10.56, -6.682, 14.75], [-8.094, -11.195, 14.631], [-5.594, -10.242, 14.708], [-10.578, -9.438, 14.873], [-8.141, -13.999, 14.887], [-5.673, -13.056, 14.609], [-10.562, -12.167, 14.943], [-8.094, -16.911, 14.866], [-5.66, -15.924, 14.578], [-10.574, -14.944, 14.619], [-8.113, -5.641, 14.844], [-5.595, -18.791, 14.551], [-10.619, -17.797, 14.876], [-9.365, -7.494, 16.98], [-6.84, -6.514, 16.931], [-4.386, -5.649, 16.902], [-9.349, -10.317, 16.982], [-6.856, -9.384, 16.931], [-4.385, -8.442, 16.928], [-9.343, -13.13, 16.963], [-6.852, -12.162, 16.897], [-4.413, -11.268, 16.948], [-9.346, -15.934, 16.949], [-6.835, -14.979, 16.922], [-4.388, -14.097, 16.891], [-9.358, -18.771, 16.938], [-6.842, -17.792, 16.92], [-4.379, -16.874, 16.885], [-8.106, -8.437, 19.16], [-5.618, -7.5, 19.16], [-10.594, -6.562, 19.16], [-8.106, -11.25, 19.16], [-5.618, -10.312, 19.16], [-10.594, -9.375, 19.16], [-8.106, -14.062, 19.16], [-5.618, -13.125, 19.16], [-10.594, -12.187, 19.16], [-8.106, -16.875, 19.16], [-5.618, -15.937, 19.16], [-10.594, -15.0, 19.16], [-8.106, -5.625, 19.16], [-5.618, -18.75, 19.16], [-10.594, -17.812, 19.16], [-9.35, -7.5, 21.383], [-6.862, -6.562, 21.383], [-4.374, -5.625, 21.383], [-9.35, -10.312, 21.383], [-6.862, -9.375, 21.383], [-4.374, -8.437, 21.383], [-9.35, -13.125, 21.383], [-6.862, -12.187, 21.383], [-4.374, -11.25, 21.383], [-9.35, -15.937, 21.383], [-6.862, -15.0, 21.383], [-4.374, -14.062, 21.383], [-9.35, -18.75, 21.383], [-6.862, -17.812, 21.383], [-4.374, -16.875, 21.383]]}, "notes_on_the_results": {"warnings": ["The ceramic's highest atom, from which the height is taken, is one O that stands 0.54 Å higher than the top of the bare face. It needn't have risen alone."]}, "run_times": ["search of a film's placings with PET-MAD (124 atoms): 105 s on 16 vCPUs (Intel Xeon).", "r²SCAN+rVV10 relaxation of a slab, 5 runs (60 to 124 atoms): 31 to 852 s each on 16 vCPUs (AMD EPYC, Intel Xeon).", "r²SCAN+rVV10 levels of a slab (124 atoms): 86 s on 16 vCPUs (AMD EPYC)."]}